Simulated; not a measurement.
{"formula": "MoSi2", "space_group": "I4/mmm", "property": "relaxed structure and ground state", "method": {"name": "AM05", "program": "VASP 6.6.1", "in_general": "The crystal is relaxed with density functional theory in VASP, a plane-wave PAW code, using AM05, a GGA functional, with spin. DFT starts from a learned potential's guess (PET-MAD or PET-OMat) where that lies near the starting structure, and from the starting structure too where the guess goes far. A few collinear magnetic orders are tried wherever a moment survives, and the relaxation keeps the starting symmetry unless such an order lowers it. All this is at 0 K, for perfectly ordered crystals, without zero-point energy, spin–orbit coupling, a Hubbard U or long-range dispersion forces. VASP gives the energies, forces and stresses, and our own optimiser moves the atoms and the cell, with the stress corrected for the finite cutoff."}, "structure": {"cell": {"a": 3.182, "c": 7.811}, "sites": [["Mo", "2a", 0, 0, 0], ["Si", "4e", 0, 0, 0.3349]], "relaxed_in": "AM05", "starting_structure": "a measured one from the Crystallography Open Database", "before_relaxation": {"space_group": "I4/mmm", "cell": {"a": 3.2, "c": 7.861}, "sites": [["Mo", "2a", 0, 0, 0], ["Si", "4e", 0, 0, 0.333]]}}, "values": {"volume_Å3_per_atom": 13.18, "density_g_per_cm3": 6.39, "formation_energy_eV_per_atom": -0.661, "band_gap_eV": 0.0, "magnetic_order": "none"}, "measured": ["Measured at an unlisted temperature: a = 3.200 Å and c = 7.861 Å (Zeitschrift für Physikalische Chemie (Leipzig) 128, 39, 1927; COD 1010282). Cells that old were often given in kX units, and so may be 0.2% too short. The relaxed volume is 1.8% smaller. In the measured cell, the relaxed fractional coordinates put every atom within 0.02 Å of its measured place."], "notes_on_the_results": {"notes": ["Relaxed MoSi₂: space group I4/mmm, 3 atoms in the primitive cell, 13.18 Å³ per atom, 6.39 g/cm³", "Neighbours: Mo has 10 Si (8 at 2.59 and 2 at 2.62 Å) and 4 Mo at 3.18 Å. Si has 5 Si (1 at 2.58 and 4 at 2.61 Å) and 5 Mo (4 at 2.59 and 1 at 2.62 Å).", "Formation energy: −0.661 eV per atom, from bcc Mo (space group Im-3m) and Si (space group Fd-3m).", "Magnetism: no moments. No lower state came from starting with parallel spins.", "Band gap (AM05): none, so it is a metal. Its electrons could fill whole bands, but these overlap the next by at least 0.94 eV. The density of states at the Fermi level, averaged over about 0.1 eV, is 0.08 per eV per atom."]}, "run_times": {"this_calculation": ["VASP, AM05 single point, 3 runs (3 atoms, light settings): from 11 s (128 k-points, spin-polarised) to 15 s (576 k-points, spin-polarised) on 16 vCPUs, summing to 37 s.", "The learned potential PET-OMat, finite-difference Hessian to precondition DFT's relaxation, 2 runs (3 atoms): 11 to 12 s each on 4 vCPUs (Intel Xeon).", "VASP, AM05 relaxation, 2 runs (3 atoms, 3 steps): 33 s (512 k-points) and 49 s (3,087 k-points) on 16 vCPUs.", "VASP, AM05 single point with band energies (3 atoms, 1,125 k-points, bands at 284 k-points): 24 s on 16 vCPUs (AMD EPYC).", "Together these used 40 vCPU-minutes."]}}